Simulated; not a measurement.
{"formula": "PrHo3S6", "space_group": "P2_1/m", "property": "effective masses", "method": {"name": "r²SCAN without spin–orbit coupling or phonons, as the bare bands' conductivity masses, averaged over each edge's carriers at 300 K", "program": "Our DFT code and BoltzTraP2 26.3.1", "known_error": "We have no test with 4f electrons in the core, and in our tests against HSE06 with spin–orbit coupling, r²SCAN's mean masses were 8% off for the electrons of 12 semiconductors and 13% off for the holes of nine, which were mostly too light."}, "notes": ["A carrier's mass is the harmonic mean over directions.", "The distance to the next band is the least at one k-point, among the states within 0.1 eV of the edge.", "Real 4f levels, which are left out, can lie within the gap, and then take the place of a band edge.", "The remaining notes are on the crystal's structure and ground state.", "Pr and Ho are calculated as trivalent, with their 4f electrons held in the core, so those moments and levels are left out. Their PAW files are pslibrary's, regenerated with an added f projector that was set by agreement with VASP.", "The gap in r²SCAN is typically 20 to 30% too narrow, by our tests."], "structure": {"cell": {"a": 11.043, "b": 3.979, "c": 11.321, "beta": 108.8}, "sites": [["Pr", "2e", 0.0497, 0.25, 0.1954], ["Ho", "2e", 0.1615, 0.25, 0.5871], ["Ho", "2e", 0.4421, 0.25, 0.3328], ["Ho", "2e", 0.6797, 0.25, 0.0019], ["S", "2e", 0.1195, 0.25, 0.9635], ["S", "2e", 0.3943, 0.25, 0.558], ["S", "2e", 0.4778, 0.25, 0.1115], ["S", "2e", 0.7332, 0.25, 0.7715], ["S", "2e", 0.8024, 0.25, 0.2514], ["S", "2e", 0.918, 0.25, 0.5928]], "relaxed_in": "r²SCAN", "starting_structure": "a calculated one from the Materials Project"}, "values": {"electron_mass_mₑ": 0.71, "electron_masses_by_direction_mₑ": {"along b": 0.41, "at 14° from the normal to the ab plane": 0.9, "at 14° from a": 1.4}, "electron_density_of_states_mass_mₑ": 0.8, "effective_density_of_conduction_states_at_300_K_per_cm3": 1.8e+19, "conduction_bottom_at": "Γ", "distance_to_the_next_conduction_band_eV": 0.62, "hole_mass_mₑ": 0.74, "hole_masses_by_direction_mₑ": {"at 3° from [10−1]": 0.35, "along b": 1.4, "at 5° from [101]": 2.0}, "hole_density_of_states_mass_mₑ": 0.97, "effective_density_of_valence_states_at_300_K_per_cm3": 2.4e+19, "valence_top_at": "Γ", "distance_to_the_next_valence_band_eV": 0.32}, "ground_state": {"method": "r²SCAN", "program": "our DFT code", "energy_above_hull_meV_per_atom": 0, "magnetic_order_without_4f_moments": "none"}, "run_times": {"this_property": ["Our DFT code, r²SCAN single point with band energies, 6 runs (20 atoms, 20 k-points): from 8 s (bands at 39 k-points) to 46 s (bands at 254 k-points) on 16 vCPUs (AMD EPYC), summing to 2.6 min.", "BoltzTraP2, band interpolation and Boltzmann transport (20 atoms, 4 bands, 567 irreducible k-points): 16 s on 4 vCPUs (AMD EPYC).", "Together these used 43 vCPU-minutes."]}}